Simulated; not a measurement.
{"formula": "Na3Ca2BiO6", "space_group": "Fddd", "property": "electronic permittivity and Born charges", "method": {"name": "HSE06 perturbation theory, with the ions held, on the structure from r²SCAN", "program": "dft", "known_error": "In our tests of HSE06 on 19 crystals without moments, the electronic permittivity was typically 2% from the measured one, and at worst 35% too low."}, "notes": ["Those differ slightly, which adds to the error of any difference between the runs, and can by itself fail a check.", "The indices and the reflectance, at normal incidence, hold well below the gap and above the vibrations, and the polarisability is by Clausius and Mossotti's relation. A single permittivity is a mean over directions, and the single index and the reflectance follow from the mean electronic permittivity. The principal indices are listed lowest first, and the birefringence is their spread.", "Tensors have x along a and y in the plane of a and b, and a Born tensor is that of the atom at its site's listed position, with a row for each direction of the field. An element's sites are numbered in the structure's order.", "The structure's stability wasn't tested in HSE06.", "The values leave out spin–orbit coupling.", "The remaining notes are on the crystal's structure and ground state.", "The gap in r²SCAN is typically 20 to 30% too narrow, by our tests."], "caution": "Some of these results are doubtful; see the notes after them.", "structure": {"origin_choice": 2, "cell": {"a": 6.695, "b": 9.595, "c": 19.934}, "sites": [["Na", "8a", 0.125, 0.125, 0.125], ["Na", "16g", 0.125, 0.125, 0.2881], ["Ca", "16g", 0.125, 0.125, 0.4555], ["Bi", "8b", 0.125, 0.125, 0.625], ["O", "16f", 0.125, 0.4027, 0.125], ["O", "32h", 0.0992, 0.3711, 0.7981]], "relaxed_in": "r²SCAN", "starting_structure": "a measured one from the Crystallography Open Database"}, "values": {"electronic_permittivity": 3.34, "refractive_index": 1.83, "principal_refractive_indices": [1.789, 1.83, 1.864], "birefringence": 0.075, "reflectance_below_the_gap": 0.086, "electronic_polarisability_Å3_per_formula_unit": 16.7, "electronic_permittivity_tensor": [[3.2, 0, 0], [0, 3.35, 0], [0, 0, 3.47]], "born_charges_e": [{"site": "Na1", "mean": 1.14, "tensor": [[1.33, 0, 0], [0, 1.29, 0], [0, 0, 0.79]]}, {"site": "Na2", "mean": 1.13, "tensor": [[1.2, 0.22, 0], [0.21, 1.05, 0], [0, 0, 1.14]]}, {"site": "Ca", "mean": 2.25, "tensor": [[1.91, 0.62, 0], [0.64, 2.26, 0], [0, 0, 2.59]]}, {"site": "Bi", "mean": 4.04, "tensor": [[3.7, 0, 0], [0, 4.03, 0], [0, 0, 4.38]]}, {"site": "O1", "mean": -1.97, "tensor": [[-1.73, 0, -0.44], [0, -2.36, 0], [-0.4, 0, -1.83]]}, {"site": "O2", "mean": -2.0, "tensor": [[-1.95, 0.16, 0.36], [0.16, -1.81, -0.12], [0.28, -0.07, -2.24]]}]}, "ground_state": {"method": "r²SCAN", "program": "dft", "energy_above_hull_meV_per_atom": 0, "magnetic_order": "none"}, "notes_on_the_results": {"notes": ["The field's k-mesh was a little too coarse. So HSE06's response is corrected by two thirds of the change that r²SCAN shows from that mesh to a converged one, since HSE06's electronic permittivity changed by about that share in our tests. Uncorrected, the mean electronic permittivity is 3.32."]}, "run_times": {"this_property": ["HSE06 single point (24 atoms, 15 k-points): 31 s on 16 vCPUs (Intel Xeon).", "HSE06 DFPT permittivity and Born charges with their ground state (24 atoms, 15 k-points): 12 min on 16 vCPUs (Intel Xeon).", "r²SCAN DFPT permittivity and Born charges with their ground state (24 atoms, 15 k-points): 75 s on 16 vCPUs (Intel Xeon).", "r²SCAN DFPT permittivity and Born charges with their ground state (24 atoms, 48 k-points, further k-points of its own for the field's response): 44 s on 4 vCPUs (Intel Xeon 6975P-C).", "Together these used 3.8 vCPU-hours."]}}